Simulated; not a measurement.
{"formula": "Ta5VFe4", "space_group": "P4/mmm", "property": "orbital make-up of the electronic states", "method": {"name": "r²SCAN, with Löwdin's projections of the states", "program": "our DFT code", "known_error": "In our tests on 61 crystals, our DFT code and VASP agreed within 0.05 eV on a centre and 1 point on a share nine times in ten, but another choice of orbitals often changes a share by 10 to 60% of itself, and typically moves a centre by 0.1 eV, or by 0.3 for an early metal's d and 0.7 for a metal's p."}, "notes": ["Our DFT code projects the states on free atoms' orbitals, made orthogonal by Löwdin's method, and our own script averages over energy, so counts and shares are approximate.", "A shell's centre is the mean energy of the middle 80% of its filled states, over all its element's atoms, and its marks are the means around their 10% and 90% points. Its count includes its share of the bonds, so a formally empty shell has one too.", "Energies are from the Fermi level, and states are counted down to −12 eV, or −17 for Ta 5d and V 3d. A shell may have gaps between its marks, so its centre is a mean and needn't be a level. Weight in a distant band can pull a mark far out, and the centre too.", "Densities of states are of both spins, and are converged to about 5%, except beside narrow peaks and in dips. Those at the Fermi level are averaged over about 0.1 eV, so beside a steep edge they take in its tail.", "The rest of the states lies in shells that aren't named, such as most elements' outer s, or in no orbital, as between the atoms. Most metals' empty p shells aren't projected on, so their neighbours' counts and shares take in part of that weight.", "These states are calculated without spin–orbit coupling, which would split Ta 5d.", "The remaining notes are on the crystal's structure and ground state.", "r²SCAN puts the magnetic metals Cr, Fe and Co too low in energy beside many of their compounds, so one that has been made can seem unstable, most of all where that element is among its competing phases.", "r²SCAN can give a metal moments that are too large, or that the real one lacks, and can choose the wrong order."], "caution": "The crystal's structure or ground state is in some doubt; see the notes after the results.", "structure": {"cell": {"a": 3.071, "c": 15.525}, "sites": [["Ta", "1a", 0, 0, 0], ["Ta", "2g", 0, 0, 0.1971], ["Ta", "2g", 0, 0, 0.3943], ["V", "1d", 0.5, 0.5, 0.5], ["Fe", "2h", 0.5, 0.5, 0.0991], ["Fe", "2h", 0.5, 0.5, 0.2948]], "relaxed_in": "r²SCAN", "starting_structure": "a calculated one from the Alexandria database"}, "values": {"filled_shells": {"Ta 5d": {"electrons_per_atom": 4.0, "centre_eV": -2.61, "lower_mark_eV": -4.6, "upper_mark_eV": -0.7}, "V 3d": {"electrons_per_atom": 3.9, "centre_eV": -1.48, "lower_mark_eV": -3.4, "upper_mark_eV": -0.3}, "Fe 3d": {"electrons_per_atom": 6.8, "centre_eV": -2.15, "lower_mark_eV": -3.9, "upper_mark_eV": -0.8}}, "states_at_the_fermi_level_per_eV_per_atom": 0.7, "mean_states_per_eV_per_atom_in_ranges_from_the_fermi_level": {"−1.5 to 0 eV": 1.11, "−0.3 to 0 eV": 0.74, "0 to 0.3 eV": 0.66, "0 to 1.5 eV": 0.72}, "shares_at_the_fermi_level_percent": {"Ta 5d": 38, "Fe 3d": 31, "V 3d": 18, "the rest": 13}, "states_at_the_fermi_level_per_eV_per_atom_of_its_element": {"Ta 5d": 0.54, "V 3d": 1.25, "Fe 3d": 0.54}}, "ground_state": {"method": "r²SCAN", "program": "our DFT code", "energy_above_hull_meV_per_atom": 61, "magnetic_order": "ferrimagnetic", "kind_of_order_is_decided_in_this_method": false}, "notes_on_the_results": {"notes": ["Within 1.5 eV of the Fermi level the density of states, per eV and atom and averaged over about 0.1 eV, is highest (1.52) at −1.05 eV. Within 1.5 eV of the Fermi level it is lowest (0.66) at +0.90 eV.", "The remaining notes are on the crystal's structure and ground state.", "The magnetic order is undecided, since the lowest states are too close to rank with confidence."]}, "run_times": {"this_property": ["Our DFT code, r²SCAN single point with density of states (10 atoms, 432 k-points, 2,205-point k-mesh for the density of states, spin-polarised): 50 s on 16 vCPUs (AMD EPYC)."]}}